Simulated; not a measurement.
{"material": "amorphous Al₀.₉Ta₀.₁O₁.₆ on InP", "family": "amorphous insulators on silicon, germanium and other cubic channels", "design": {"channel": "InP", "host": "Al", "guest": "Ta", "share": 0.1, "nitrogen": 0}, "what": "one periodic stack of amorphous Al₀.₉Ta₀.₁O₁.₆ and InP(001), with two interfaces", "formula": "Al58In48Ta6O114P40", "method": "A stack is periodic, with two abrupt interfaces on InP(001), and has no native oxide, interlayer, hydrogen or fixed charge. Both of the channel's faces end in In. The insulator has just enough extra anions to take the electrons of the faces' cut bonds. The insulator was melted and quenched between the faces by the learned potential PET-MAD, with every mass set to 25 u, under restraints that keep the channel whole, its back bonds free of anions, the anions apart and the film unpolarised. Then r²SCAN relaxed it for up to about eight steps at one k-point, with the channel's inner planes held, and lined up the two sides by the potentials at their atoms. The insulator's edges are medians over 6 cells of the glass alone, which PET-MAD quenched and r²SCAN relaxed. They are from PBE0 with 1/ε∞ of exact exchange, in one snapshot of PET-MAD's zero-point and 300 K vibrations. The channel's edges are HSE06's at r²SCAN's lattice, with the valence edge raised as spin–orbit coupling raises r²SCAN's. The code is our DFT code, but for the channel's lattice and spin–orbit shift and the glass's ε∞, which are VASP's.", "check_against_measurements": {"summary": "This method failed its check, against internal photoemission from one group on 12 channels and photoemission from seven groups on silicon. Between channels, a change in the insulator's conduction edge over the channel's valence edge was 0.68 eV off (root mean square), where 0.5 was allowed and predicting no change gives 0.70. A change of insulator was 0.69 eV off for electrons, against 0.64, and 0.87 for holes, against 0.92. Without silica, both were about twice as far off as predicting no change. Against internal photoemission, the conduction edges of insulators other than silica lay 0.5 eV too low on silicon, on average, and 0.5 eV too high on germanium. Barriers for holes were 0.7 eV too high on average, and Al₂O₃'s and HfO₂'s on silicon 0.9 to 2.3 eV too high. Nine of the alloy channels weren't compared, SiGe among them. The channel's gap, which the barrier for electrons subtracts, is unchecked, as are the density, the permittivity and the bonds.", "properties": {}}, "caveats": ["The potential feels no long-range field, and it sets where the ions near the interface end up, and so the interface's dipole. Melting eight pairs again in r²SCAN moved their mean barriers by up to 0.7 eV, and the standard errors leave that out.", "A stack has a gap if r²SCAN gives it over 0.3 eV at its one k-point. The others are averaged in, and the mean is unsound if they are the majority.", "By our own rule, a cell is partly crystallised if its cations' strongest Bragg peak is over half a perfect crystal's. Glassy ones have 0.15 to 0.4 of it, and some lie between.", "The hybrid's gaps of these glasses can miss those of real films by about 2 eV either way. Silica's is 9.9 eV against a measured 8.9 (Afanas'ev and Stesmans, 2000)."], "against_photoemission": "This very pair wasn't compared. In the check's Al₂O₃ on InP, the insulator's conduction edge over the channel's valence edge is within 0.1 eV of one group's measured value, and the barrier for holes is 1.08 eV above what follows from that group's gap of the insulator. This design may miss by another amount.", "this_stack": {"electron_barrier_ev": 2.731, "hole_barrier_ev": 3.094, "r2scan_gap_at_one_k_point_ev": 1.539}, "mean_of_all_stacks": {"electron_barrier_ev": 2.819, "hole_barrier_ev": 3.008, "percent_with_a_gap": 100.0}, "partly_crystallised": false, "strongest_bragg_peak_of_the_cations": 0.145, "mean_atom_of_the_channel_faces": {"bonds_to_insulator_anions": 2.625, "bonds_to_insulator_cations": 0.75, "bonds_along_the_face": 0.0, "share_with_under_four_bonds": 0.0}, "largest_force_left_ev_angstrom": 0.038, "quench_ps": 14.4, "structure_from_learned_potential": {"lattice_angstrom": [[11.81, 0.0, 0.0], [0.0, 11.81, 0.0], [0.0, 0.0, 32.094]], "sites_fractional": [["In", 0.0389, 0.9875, 0.4775], ["In", 0.2316, 0.2397, 0.4585], ["In", 0.022, 0.5304, 0.4567], ["In", 0.2573, 0.7372, 0.4488], ["In", 0.5391, 0.0239, 0.4576], ["In", 0.7534, 0.2417, 0.4515], ["In", 0.5173, 0.5088, 0.4732], ["In", 0.7547, 0.8046, 0.4669], ["P", 0.1254, 0.3795, 0.4128], ["P", 0.3813, 0.1341, 0.4139], ["P", 0.1352, 0.8841, 0.4157], ["P", 0.3952, 0.6118, 0.4124], ["P", 0.6287, 0.3869, 0.4174], ["P", 0.8922, 0.112, 0.4153], ["P", 0.6297, 0.8831, 0.4097], ["P", 0.8719, 0.6427, 0.4176], ["In", 0.9992, 0.2486, 0.3683], ["In", 0.2585, 0.0076, 0.3679], ["In", 0.0008, 0.7548, 0.3694], ["In", 0.2554, 0.5013, 0.3677], ["In", 0.5048, 0.2601, 0.3686], ["In", 0.7592, 0.0081, 0.3664], ["In", 0.5038, 0.7504, 0.3676], ["In", 0.7573, 0.5103, 0.3701], ["P", 0.125, 0.125, 0.322], ["P", 0.375, 0.375, 0.322], ["P", 0.125, 0.625, 0.322], ["P", 0.375, 0.875, 0.322], ["P", 0.625, 0.125, 0.322], ["P", 0.875, 0.375, 0.322], ["P", 0.625, 0.625, 0.322], ["P", 0.875, 0.875, 0.322], ["In", 0.0, 0.0, 0.276], ["In", 0.25, 0.25, 0.276], ["In", 0.0, 0.5, 0.276], ["In", 0.25, 0.75, 0.276], ["In", 0.5, 0.0, 0.276], ["In", 0.75, 0.25, 0.276], ["In", 0.5, 0.5, 0.276], ["In", 0.75, 0.75, 0.276], ["P", 0.125, 0.375, 0.23], ["P", 0.375, 0.125, 0.23], ["P", 0.125, 0.875, 0.23], ["P", 0.375, 0.625, 0.23], ["P", 0.625, 0.375, 0.23], ["P", 0.875, 0.125, 0.23], ["P", 0.625, 0.875, 0.23], ["P", 0.875, 0.625, 0.23], ["In", 0.0, 0.25, 0.184], ["In", 0.25, 0.0, 0.184], ["In", 0.0, 0.75, 0.184], ["In", 0.25, 0.5, 0.184], ["In", 0.5, 0.25, 0.184], ["In", 0.75, 0.0, 0.184], ["In", 0.5, 0.75, 0.184], ["In", 0.75, 0.5, 0.184], ["P", 0.125, 0.125, 0.138], ["P", 0.375, 0.375, 0.138], ["P", 0.125, 0.625, 0.138], ["P", 0.375, 0.875, 0.138], ["P", 0.625, 0.125, 0.138], ["P", 0.875, 0.375, 0.138], ["P", 0.625, 0.625, 0.138], ["P", 0.875, 0.875, 0.138], ["In", 0.999, 0.0037, 0.0924], ["In", 0.2483, 0.2487, 0.0924], ["In", 0.9992, 0.5018, 0.0936], ["In", 0.2531, 0.7482, 0.0927], ["In", 0.5035, 0.9959, 0.0932], ["In", 0.7605, 0.2451, 0.0887], ["In", 0.5042, 0.4999, 0.0914], ["In", 0.7475, 0.7498, 0.0932], ["P", 0.133, 0.3885, 0.048], ["P", 0.3632, 0.1089, 0.0492], ["P", 0.1247, 0.8743, 0.0473], ["P", 0.3998, 0.6502, 0.0427], ["P", 0.6259, 0.3709, 0.0462], ["P", 0.8983, 0.1286, 0.0403], ["P", 0.6453, 0.8927, 0.0491], ["P", 0.8716, 0.62, 0.0499], ["In", 0.0259, 0.2741, 0.9944], ["In", 0.2793, 0.9541, 0.0006], ["In", 0.9599, 0.7814, 0.0114], ["In", 0.2845, 0.4993, 0.0109], ["In", 0.5032, 0.23, 0.0091], ["In", 0.7574, 0.0295, 0.9914], ["In", 0.5512, 0.7653, 0.9974], ["In", 0.755, 0.4914, 0.9998], ["O", 0.7481, 0.2031, 0.7353], ["O", 0.9712, 0.2818, 0.9288], ["O", 0.457, 0.7984, 0.8811], ["O", 0.1704, 0.5737, 0.6459], ["Al", 0.717, 0.3229, 0.6359], ["O", 0.6095, 0.4275, 0.6242], ["Al", 0.5573, 0.7304, 0.7732], ["O", 0.4177, 0.9184, 0.9594], ["O", 0.526, 0.8752, 0.6809], ["Al", 0.9948, 0.9725, 0.722], ["Al", 0.2553, 0.0262, 0.751], ["O", 0.3134, 0.9278, 0.564], ["Al", 0.9314, 0.3437, 0.602], ["O", 0.6898, 0.8375, 0.854], ["Al", 0.6184, 0.5032, 0.8174], ["O", 0.3423, 0.2384, 0.5164], ["O", 0.8271, 0.9369, 0.6377], ["Al", 0.6615, 0.4539, 0.5706], ["Al", 0.7507, 0.0825, 0.6255], ["Al", 0.9145, 0.5134, 0.5351], ["O", 0.0817, 0.1659, 0.4889], ["O", 0.9278, 0.6469, 0.7362], ["O", 0.8462, 0.1944, 0.6405], ["Al", 0.5522, 0.239, 0.8263], ["Ta", 0.9699, 0.8761, 0.6263], ["O", 0.8603, 0.346, 0.9956], ["Al", 0.2646, 0.5907, 0.5213], ["O", 0.6711, 0.0301, 0.6724], ["Al", 0.8286, 0.3033, 0.943], ["O", 0.0622, 0.6735, 0.8728], ["Al", 0.306, 0.0955, 0.6618], ["Al", 0.0456, 0.1861, 0.7613], ["O", 0.2163, 0.8571, 0.9454], ["O", 0.628, 0.1578, 0.4869], ["O", 0.4865, 0.1019, 0.5647], ["Ta", 0.1495, 0.7211, 0.9232], ["Al", 0.0717, 0.362, 0.6931], ["Al", 0.1531, 0.2256, 0.5905], ["Al", 0.2422, 0.2357, 0.8214], ["Al", 0.4187, 0.3566, 0.5429], ["Ta", 0.3531, 0.078, 0.5376], ["O", 0.1303, 0.4486, 0.8906], ["O", 0.2396, 0.2061, 0.6363], ["O", 0.1561, 0.2734, 0.7762], ["O", 0.758, 0.4351, 0.9328], ["Al", 0.6709, 0.8815, 0.5571], ["Al", 0.519, 0.5011, 0.6586], ["O", 0.42, 0.1735, 0.95], ["O", 0.6906, 0.6507, 0.9826], ["O", 0.6217, 0.6466, 0.4812], ["O", 0.8342, 0.8606, 0.9748], ["O", 0.24, 0.8827, 0.7339], ["O", 0.0915, 0.469, 0.7305], ["O", 0.2035, 0.1019, 0.5638], ["O", 0.7069, 0.4502, 0.7779], ["O", 0.7578, 0.7695, 0.5345], ["O", 0.644, 0.2001, 0.6202], ["O", 0.0929, 0.74, 0.7876], ["Al", 0.2381, 0.5217, 0.6944], ["Al", 0.762, 0.7129, 0.8508], ["Al", 0.7315, 0.0553, 0.7291], ["Al", 0.3264, 0.285, 0.9478], ["O", 0.349, 0.3809, 0.9069], ["Al", 0.5889, 0.8687, 0.8901], ["Al", 0.3665, 0.7045, 0.8504], ["Al", 0.6839, 0.8766, 0.6616], ["O", 0.0944, 0.8854, 0.5329], ["O", 0.2341, 0.9795, 0.646], ["Al", 0.0421, 0.5237, 0.8549], ["O", 0.9868, 0.2611, 0.7195], ["O", 0.5594, 0.2693, 0.7717], ["O", 0.5154, 0.8578, 0.7913], ["Al", 0.3936, 0.5924, 0.7669], ["O", 0.2541, 0.7781, 0.8771], ["Ta", 0.8854, 0.0015, 0.819], ["O", 0.7249, 0.0277, 0.5734], ["O", 0.8793, 0.7295, 0.8175], ["Al", 0.9714, 0.784, 0.5299], ["O", 0.1983, 0.6006, 0.5701], ["Al", 0.5417, 0.7148, 0.5989], ["O", 0.3228, 0.7022, 0.7968], ["Al", 0.7044, 0.1211, 0.892], ["O", 0.5338, 0.8177, 0.551], ["Al", 0.5074, 0.024, 0.6931], ["Al", 0.1203, 0.4989, 0.6009], ["O", 0.0128, 0.2476, 0.5701], ["O", 0.1867, 0.6541, 0.7255], ["O", 0.034, 0.9982, 0.6026], ["O", 0.5322, 0.3977, 0.8376], ["O", 0.1503, 0.8077, 0.617], ["O", 0.0437, 0.874, 0.6838], ["O", 0.6517, 0.8205, 0.6121], ["Al", 0.2211, 0.7589, 0.7621], ["O", 0.8122, 0.6792, 0.905], ["O", 0.959, 0.3966, 0.5019], ["O", 0.3285, 0.7249, 0.5091], ["O", 0.6025, 0.6003, 0.5718], ["O", 0.3551, 0.0686, 0.7137], ["Al", 0.7963, 0.5272, 0.8928], ["O", 0.5873, 0.0786, 0.9873], ["O", 0.7879, 0.3675, 0.5905], ["O", 0.9104, 0.4795, 0.866], ["Al", 0.0172, 0.7709, 0.832], ["O", 0.6967, 0.5759, 0.8543], ["O", 0.6736, 0.952, 0.504], ["Al", 0.5035, 0.1888, 0.6086], ["O", 0.3614, 0.0114, 0.8879], ["Ta", 0.835, 0.7617, 0.7526], ["Al", 0.2995, 0.3542, 0.6355], ["Al", 0.4951, 0.0471, 0.9442], ["Al", 0.9745, 0.248, 0.5155], ["O", 0.9397, 0.775, 0.5844], ["O", 0.2389, 0.5975, 0.9442], ["O", 0.8403, 0.1805, 0.5115], ["Al", 0.8576, 0.2196, 0.6956], ["O", 0.6252, 0.817, 0.9397], ["O", 0.309, 0.75, 0.6669], ["O", 0.0932, 0.5214, 0.8033], ["O", 0.7675, 0.5194, 0.5352], ["O", 0.9683, 0.6385, 0.5137], ["Al", 0.7235, 0.0873, 0.5218], ["O", 0.3763, 0.3632, 0.9909], ["Al", 0.7562, 0.7509, 0.9484], ["O", 0.3087, 0.4884, 0.7466], ["Al", 0.1903, 0.4242, 0.7761], ["Al", 0.2011, 0.8558, 0.673], ["O", 0.7602, 0.8179, 0.7051], ["O", 0.3849, 0.7162, 0.5924], ["Al", 0.0626, 0.6047, 0.7553], ["O", 0.2172, 0.3699, 0.683], ["O", 0.8125, 0.0482, 0.8656], ["Al", 0.6857, 0.643, 0.5294], ["O", 0.9114, 0.8698, 0.4891], ["O", 0.355, 0.5614, 0.866], ["O", 0.7449, 0.9862, 0.7827], ["O", 0.595, 0.0172, 0.9042], ["O", 0.563, 0.3897, 0.5345], ["Ta", 0.6575, 0.3501, 0.7379], ["O", 0.2011, 0.3727, 0.5917], ["O", 0.5578, 0.4388, 0.7067], ["O", 0.5318, 0.6515, 0.6514], ["O", 0.3658, 0.4796, 0.5171], ["Al", 0.2484, 0.6855, 0.6166], ["O", 0.1766, 0.5937, 0.4771], ["O", 0.7009, 0.705, 0.7764], ["Al", 0.5909, 0.9808, 0.7897], ["O", 0.9554, 0.1285, 0.7987], ["O", 0.4525, 0.1068, 0.6496], ["O", 0.8803, 0.061, 0.7105], ["O", 0.283, 0.0838, 0.8016], ["O", 0.5811, 0.0399, 0.7398], ["O", 0.9976, 0.9118, 0.845], ["O", 0.0113, 0.3672, 0.6455], ["O", 0.9826, 0.4808, 0.5814], ["O", 0.109, 0.0618, 0.7395], ["O", 0.0295, 0.7138, 0.958], ["O", 0.6593, 0.2307, 0.8626], ["O", 0.4148, 0.3068, 0.5973], ["O", 0.763, 0.1682, 0.9402], ["O", 0.3887, 0.993, 0.4918], ["O", 0.7668, 0.352, 0.6866], ["Al", 0.1017, 0.297, 0.9033], ["Al", 0.3411, 0.8783, 0.9082], ["Al", 0.3885, 0.8067, 0.5479], ["O", 0.4651, 0.6849, 0.7316], ["Al", 0.3937, 0.3927, 0.8534], ["Al", 0.265, 0.5015, 0.9029], ["O", 0.3715, 0.4808, 0.6553], ["O", 0.3958, 0.2306, 0.845], ["O", 0.1529, 0.2187, 0.8632], ["O", 0.1792, 0.2709, 0.951], ["Al", 0.4513, 0.7468, 0.6819], ["O", 0.9326, 0.8938, 0.7632], ["Al", 0.168, 0.9424, 0.5812], ["O", 0.5288, 0.0772, 0.8231], ["O", 0.2795, 0.3878, 0.8192], ["O", 0.5129, 0.602, 0.8008], ["Al", 0.39, 0.0781, 0.8418]]}, "structure_after_r2scan": {"lattice_angstrom": [[11.81, 0.0, 0.0], [0.0, 11.81, 0.0], [0.0, 0.0, 32.094]], "sites_fractional": [["In", 0.0275, 0.9836, 0.4764], ["In", 0.2244, 0.2367, 0.4586], ["In", 0.013, 0.5257, 0.4549], ["In", 0.2499, 0.7324, 0.4486], ["In", 0.5294, 0.0204, 0.4571], ["In", 0.748, 0.2376, 0.4516], ["In", 0.5072, 0.5019, 0.4732], ["In", 0.7445, 0.7992, 0.4663], ["P", 0.1214, 0.3762, 0.4124], ["P", 0.3759, 0.1344, 0.4139], ["P", 0.1312, 0.8819, 0.4157], ["P", 0.3905, 0.6091, 0.4126], ["P", 0.6252, 0.3845, 0.4177], ["P", 0.888, 0.1091, 0.4153], ["P", 0.6234, 0.8807, 0.4091], ["P", 0.8654, 0.6413, 0.4166], ["In", 0.9961, 0.2452, 0.3684], ["In", 0.2562, 0.0051, 0.3682], ["In", 0.9985, 0.7524, 0.3697], ["In", 0.2524, 0.4985, 0.3678], ["In", 0.5031, 0.258, 0.3688], ["In", 0.7556, 0.0045, 0.3667], ["In", 0.4998, 0.7466, 0.3676], ["In", 0.7539, 0.5072, 0.37], ["P", 0.125, 0.125, 0.322], ["P", 0.375, 0.375, 0.322], ["P", 0.125, 0.625, 0.322], ["P", 0.375, 0.875, 0.322], ["P", 0.625, 0.125, 0.322], ["P", 0.875, 0.375, 0.322], ["P", 0.625, 0.625, 0.322], ["P", 0.875, 0.875, 0.322], ["In", 0.0, 0.0, 0.276], ["In", 0.25, 0.25, 0.276], ["In", 0.0, 0.5, 0.276], ["In", 0.25, 0.75, 0.276], ["In", 0.5, 0.0, 0.276], ["In", 0.75, 0.25, 0.276], ["In", 0.5, 0.5, 0.276], ["In", 0.75, 0.75, 0.276], ["P", 0.125, 0.375, 0.23], ["P", 0.375, 0.125, 0.23], ["P", 0.125, 0.875, 0.23], ["P", 0.375, 0.625, 0.23], ["P", 0.625, 0.375, 0.23], ["P", 0.875, 0.125, 0.23], ["P", 0.625, 0.875, 0.23], ["P", 0.875, 0.625, 0.23], ["In", 0.0, 0.25, 0.184], ["In", 0.25, 0.0, 0.184], ["In", 0.0, 0.75, 0.184], ["In", 0.25, 0.5, 0.184], ["In", 0.5, 0.25, 0.184], ["In", 0.75, 0.0, 0.184], ["In", 0.5, 0.75, 0.184], ["In", 0.75, 0.5, 0.184], ["P", 0.125, 0.125, 0.138], ["P", 0.375, 0.375, 0.138], ["P", 0.125, 0.625, 0.138], ["P", 0.375, 0.875, 0.138], ["P", 0.625, 0.125, 0.138], ["P", 0.875, 0.375, 0.138], ["P", 0.625, 0.625, 0.138], ["P", 0.875, 0.875, 0.138], ["In", 0.9981, 0.0035, 0.0924], ["In", 0.2457, 0.2505, 0.0923], ["In", 0.9975, 0.5036, 0.0935], ["In", 0.2503, 0.7497, 0.0925], ["In", 0.501, 0.9972, 0.0926], ["In", 0.7582, 0.2454, 0.0885], ["In", 0.5019, 0.5001, 0.0918], ["In", 0.7467, 0.7504, 0.0931], ["P", 0.1236, 0.3836, 0.0468], ["P", 0.3554, 0.107, 0.0488], ["P", 0.1157, 0.87, 0.046], ["P", 0.3916, 0.6442, 0.0423], ["P", 0.6189, 0.3684, 0.0458], ["P", 0.8913, 0.1232, 0.0395], ["P", 0.6399, 0.8892, 0.048], ["P", 0.8657, 0.6165, 0.0488], ["In", 0.0142, 0.2663, 0.9935], ["In", 0.2663, 0.9548, 0.9999], ["In", 0.9467, 0.7813, 0.0095], ["In", 0.2737, 0.4948, 0.0101], ["In", 0.4918, 0.2302, 0.0085], ["In", 0.7458, 0.025, 0.9908], ["In", 0.5456, 0.7519, 0.9995], ["In", 0.7485, 0.4855, 0.9989], ["O", 0.7295, 0.1925, 0.7346], ["O", 0.9564, 0.271, 0.927], ["O", 0.4313, 0.7916, 0.8817], ["O", 0.1556, 0.5659, 0.6451], ["Al", 0.7028, 0.3159, 0.6352], ["O", 0.5967, 0.4218, 0.6232], ["Al", 0.5377, 0.7202, 0.7725], ["O", 0.3969, 0.9225, 0.9568], ["O", 0.5108, 0.8654, 0.6795], ["Al", 0.9776, 0.9641, 0.7202], ["Al", 0.2368, 0.0178, 0.7487], ["O", 0.301, 0.9201, 0.5633], ["Al", 0.918, 0.3376, 0.6006], ["O", 0.6605, 0.8275, 0.8533], ["Al", 0.5993, 0.4927, 0.8165], ["O", 0.3302, 0.2316, 0.5161], ["O", 0.8138, 0.9295, 0.6367], ["Al", 0.6489, 0.4478, 0.5698], ["Al", 0.7376, 0.0747, 0.6251], ["Al", 0.9015, 0.5067, 0.5327], ["O", 0.073, 0.1627, 0.4875], ["O", 0.9071, 0.6378, 0.7364], ["O", 0.8327, 0.1876, 0.6397], ["Al", 0.5345, 0.2286, 0.825], ["Ta", 0.9557, 0.8673, 0.6243], ["O", 0.8498, 0.3392, 0.9934], ["Al", 0.2515, 0.5829, 0.5209], ["O", 0.656, 0.0207, 0.6714], ["Al", 0.8149, 0.2952, 0.9414], ["O", 0.0436, 0.6624, 0.8713], ["Al", 0.292, 0.0851, 0.6599], ["Al", 0.0271, 0.1777, 0.7594], ["O", 0.1998, 0.8455, 0.9457], ["O", 0.6208, 0.154, 0.4855], ["O", 0.4751, 0.0945, 0.5632], ["Ta", 0.1302, 0.7133, 0.9222], ["Al", 0.0553, 0.3542, 0.6916], ["Al", 0.1416, 0.2179, 0.5891], ["Al", 0.2234, 0.2267, 0.8194], ["Al", 0.4059, 0.3497, 0.5426], ["Ta", 0.3407, 0.0694, 0.5367], ["O", 0.1112, 0.4376, 0.8892], ["O", 0.2267, 0.1974, 0.6351], ["O", 0.137, 0.2656, 0.7743], ["O", 0.744, 0.4275, 0.9313], ["Al", 0.6572, 0.8754, 0.5565], ["Al", 0.5042, 0.4925, 0.6578], ["O", 0.4097, 0.1705, 0.9481], ["O", 0.6843, 0.6444, 0.9818], ["O", 0.6119, 0.6404, 0.4799], ["O", 0.8199, 0.8581, 0.972], ["O", 0.2197, 0.874, 0.7324], ["O", 0.0738, 0.4613, 0.7288], ["O", 0.1902, 0.0936, 0.5628], ["O", 0.6894, 0.4395, 0.7775], ["O", 0.744, 0.7643, 0.5334], ["O", 0.63, 0.1926, 0.6202], ["O", 0.073, 0.7298, 0.7868], ["Al", 0.2194, 0.5135, 0.6938], ["Al", 0.7384, 0.7068, 0.8494], ["Al", 0.7145, 0.0443, 0.7283], ["Al", 0.3127, 0.2787, 0.9467], ["O", 0.3303, 0.3735, 0.905], ["Al", 0.5642, 0.8594, 0.891], ["Al", 0.3401, 0.7007, 0.8502], ["Al", 0.6697, 0.868, 0.6606], ["O", 0.0847, 0.8794, 0.5315], ["O", 0.2184, 0.9702, 0.6434], ["Al", 0.0234, 0.5137, 0.8539], ["O", 0.9701, 0.2527, 0.7171], ["O", 0.5397, 0.2601, 0.7705], ["O", 0.4936, 0.8483, 0.7891], ["Al", 0.3737, 0.5838, 0.7663], ["O", 0.2267, 0.7764, 0.8748], ["Ta", 0.8704, 0.9909, 0.8177], ["O", 0.7116, 0.0211, 0.5732], ["O", 0.8582, 0.7323, 0.8175], ["Al", 0.9643, 0.7771, 0.5281], ["O", 0.1836, 0.5912, 0.5695], ["Al", 0.5286, 0.707, 0.5983], ["O", 0.3034, 0.695, 0.7957], ["Al", 0.688, 0.1104, 0.8906], ["O", 0.5203, 0.8112, 0.5506], ["Al", 0.492, 0.0135, 0.692], ["Al", 0.1044, 0.4889, 0.6009], ["O", 0.0013, 0.2413, 0.5692], ["O", 0.1672, 0.6462, 0.7245], ["O", 0.0185, 0.9899, 0.6007], ["O", 0.5142, 0.3873, 0.8373], ["O", 0.1344, 0.7981, 0.6157], ["O", 0.0281, 0.8666, 0.6823], ["O", 0.6391, 0.8114, 0.6113], ["Al", 0.2006, 0.7509, 0.7611], ["O", 0.7926, 0.6732, 0.9027], ["O", 0.9448, 0.3886, 0.4995], ["O", 0.317, 0.7168, 0.5091], ["O", 0.5894, 0.5938, 0.5705], ["O", 0.3387, 0.056, 0.7116], ["Al", 0.7778, 0.5206, 0.8911], ["O", 0.5763, 0.0768, 0.9879], ["O", 0.7743, 0.3601, 0.5898], ["O", 0.8896, 0.4735, 0.8629], ["Al", 0.0004, 0.7633, 0.8318], ["O", 0.6772, 0.5679, 0.8528], ["O", 0.6607, 0.9474, 0.5037], ["Al", 0.4903, 0.1795, 0.6077], ["O", 0.3303, 0.0034, 0.883], ["Ta", 0.8169, 0.7552, 0.7526], ["Al", 0.2859, 0.3459, 0.6349], ["Al", 0.4845, 0.0439, 0.9459], ["Al", 0.9645, 0.2415, 0.5146], ["O", 0.926, 0.7681, 0.5818], ["O", 0.217, 0.5885, 0.943], ["O", 0.8321, 0.1706, 0.5112], ["Al", 0.8394, 0.2099, 0.695], ["O", 0.606, 0.8068, 0.9399], ["O", 0.293, 0.7424, 0.6657], ["O", 0.0738, 0.5112, 0.8021], ["O", 0.7546, 0.5129, 0.534], ["O", 0.9568, 0.6317, 0.5117], ["Al", 0.7119, 0.0816, 0.5217], ["O", 0.3648, 0.3598, 0.9887], ["Al", 0.7418, 0.7465, 0.9467], ["O", 0.2897, 0.4799, 0.7455], ["Al", 0.1714, 0.4158, 0.775], ["Al", 0.1843, 0.847, 0.6714], ["O", 0.7448, 0.809, 0.7042], ["O", 0.3713, 0.7068, 0.5919], ["Al", 0.0432, 0.5958, 0.7544], ["O", 0.2009, 0.3617, 0.6818], ["O", 0.7944, 0.035, 0.8639], ["Al", 0.6737, 0.6373, 0.5285], ["O", 0.9028, 0.862, 0.4872], ["O", 0.3318, 0.5572, 0.8647], ["O", 0.7284, 0.9713, 0.7814], ["O", 0.5765, 0.0088, 0.9041], ["O", 0.5501, 0.384, 0.5335], ["Ta", 0.6402, 0.34, 0.7374], ["O", 0.1888, 0.3648, 0.5907], ["O", 0.5418, 0.4289, 0.7057], ["O", 0.5174, 0.6429, 0.6507], ["O", 0.3519, 0.4711, 0.5163], ["Al", 0.2338, 0.6762, 0.6157], ["O", 0.1673, 0.5883, 0.4755], ["O", 0.6818, 0.6986, 0.7762], ["Al", 0.5736, 0.9686, 0.789], ["O", 0.9357, 0.1196, 0.7964], ["O", 0.4387, 0.0958, 0.6482], ["O", 0.8627, 0.0526, 0.7094], ["O", 0.2647, 0.0778, 0.7984], ["O", 0.5648, 0.0285, 0.7389], ["O", 0.986, 0.9059, 0.8435], ["O", 0.9991, 0.3689, 0.6434], ["O", 0.9696, 0.4727, 0.5786], ["O", 0.0913, 0.0549, 0.7369], ["O", 0.0057, 0.7104, 0.9549], ["O", 0.6437, 0.2186, 0.8603], ["O", 0.4023, 0.2982, 0.5967], ["O", 0.7491, 0.1594, 0.9383], ["O", 0.3759, 0.9869, 0.4904], ["O", 0.7511, 0.3429, 0.6862], ["Al", 0.0864, 0.2856, 0.902], ["Al", 0.3159, 0.8759, 0.9071], ["Al", 0.3757, 0.7986, 0.548], ["O", 0.4456, 0.6754, 0.7306], ["Al", 0.375, 0.3805, 0.852], ["Al", 0.2452, 0.4933, 0.9014], ["O", 0.3571, 0.4721, 0.6541], ["O", 0.3779, 0.221, 0.8428], ["O", 0.1343, 0.2093, 0.8609], ["O", 0.1654, 0.2613, 0.9497], ["Al", 0.4352, 0.7375, 0.6811], ["O", 0.918, 0.8861, 0.7618], ["Al", 0.1557, 0.9358, 0.5811], ["O", 0.5109, 0.0672, 0.8214], ["O", 0.2613, 0.3786, 0.8176], ["O", 0.495, 0.59, 0.7987], ["Al", 0.3706, 0.0688, 0.8389]]}, "definitions": "The barrier for holes is the channel's valence edge less the insulator's, and that for electrons is the insulator's conduction edge less the channel's. By our own rule, the glass's valence edge passes over one filled level for every 20 anions, which in oxides usually puts it 0.2 to 0.7 eV under the highest, and with nitrogen can put it further. Its conduction edge passes over up to as many empty levels that are spread over fewer than ten atoms.", "run_times": ["r²SCAN and HSE06 on the channel's crystal in our DFT code (8 atoms): 28 s on 16 vCPUs (AMD EPYC).", "melt, quench and vibrations of the glass with PET-MAD, 6 runs (120 atoms): 1,662 to 2,682 s each on 4 vCPUs (AMD EPYC).", "r²SCAN relaxation of the glass in our DFT code, 6 runs (120 atoms): 97 to 299 s each on 16 vCPUs (AMD EPYC, Intel Xeon).", "levels of the glass in our DFT code, once with HSE06 and twice with dielectric-dependent PBE0, 6 runs (120 atoms): 149 to 371 s each on 16 vCPUs (AMD EPYC, Intel Xeon).", "melt and quench of the insulator on the channel with PET-MAD, 10 runs (266 atoms): 840 to 1,699 s each on 16 vCPUs (AMD EPYC, Intel Xeon).", "r²SCAN relaxation of the stack in our DFT code, 10 runs (266 atoms): 179 to 318 s each on 16 vCPUs (AMD EPYC, Intel Xeon)."]}